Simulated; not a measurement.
{"formula": "ZnSnO3", "space_group": "R3c", "property": "point defect", "of": {"defect": "interstitial H"}, "method": {"name": "r²SCAN supercell at one k-point, searched from several starting structures in PBEsol, corrected for its size, and set against HSE06's band edges", "program": "VASP 6.6.1, with our DFT code for the band edges and the permittivity, and pydefect 0.10.1 for the correction", "known_error": "Hydrogen's levels were 0.07 eV from measured ones on average in eight semiconductors, though in wide gaps it came out deep where a shallow state is also seen; formation energies were 0.5 eV off for Schottky and Frenkel pairs, nearly all in halides, and a like calculation of neutral oxygen vacancies was 0.8 eV off."}, "notes": ["Charges from +1 to −1 were calculated, in a supercell of 80 atoms whose images lie 10.5 Å apart. There, at one mean-value k-point, away from Γ, VASP relaxed ten defect structures with PBEsol, and then, with r²SCAN, the best at each charge that the defect held. A relaxation stops, often at its first step in the second functional, once it is predicted to gain under 4 meV more in the first or 8 meV in the second, and that gain is counted. One that runs out of steps may have up to 50 meV left. The size correction (after Kumagai and Oba) uses a static permittivity of 13 to 22 by axis.", "Only its likeliest places were calculated, so a lower one may have been missed. Only the nearest neighbours are listed, so longer bonds may be left out. HSE06 often makes so wide a gap too narrow, by a few tenths of an eV or, in the widest, by over 2 eV, so levels may lie further from one edge or both than is given, and one just inside the true gap may be missed. The edges' error also passes into the formation energies of charged states, and of those with a shallow or localised carrier.", "The remaining notes are on the crystal's structure and ground state.", "The gap of an oxide of Zn, Cd, In or tetravalent Sn in r²SCAN is often half the real one."], "caution": "Some of these results are doubtful; see the notes after them.", "values": {"host_band_gap_eV": 3.14, "stable_charges": [1, 0], "transition_levels": [{"charges": "+1/0", "above_valence_band_eV": 3.13, "below_conduction_band_eV": 0.01, "kind": "shallow donor"}], "formation_energy_with_fermi_level_at_valence_band_top_eV": {"+1": -1.94, "0": 1.19}, "formation_energy_with_fermi_level_in_mid_gap_eV": -0.37, "growth_for_these_energies": {"favours_the_defect": "most", "chemical_potentials_from_elements_at_0_K_eV": {"H": -0.71}, "in_equilibrium_with": ["H₂ gas at 1000 K and 1 bar"]}}, "structure": {"cell": {"a": 5.27, "c": 14.02}, "sites": [["Zn", "6a", 0, 0, 0], ["Sn", "6a", 0, 0, 0.2179], ["O", "18b", 0.0358, 0.3569, 0.2876]], "relaxed_in": "r²SCAN", "starting_structure": "a calculated one from the Materials Project"}, "ground_state": {"method": "r²SCAN", "program": "our DFT code", "energy_above_hull_meV_per_atom": 32, "magnetic_order": "none"}, "notes_on_the_results": {"notes": ["Aligned by the mean electrostatic potential, HSE06's valence-band top lies 0.94 eV below r²SCAN's, and its conduction-band bottom 0.19 eV above r²SCAN's, whose gap is 2.01 eV with the supercell's settings. These values leave out spin–orbit coupling, which hardly changes the ground state's gap. Unless it is said below, a deep level stays put while those edges move, so its depth changes by that edge's shift.", "The level (+1/0) is shallow: no deeper state of its electron was found by a search that began in PBEsol, and a hydrogen-like model with a calculated band mass of 0.23 free-electron masses binds it by roughly 0.013 eV.", "At a charge of +1, it has 1 O at 1.05 Å.", "With the Fermi level at the valence-band top, the formation energy is 6.47 eV at a charge of −1. By these runs that charge is never stable, and in a larger cell the defect may not keep it.", "H₂ is taken as no richer than at 1000 K and 1 bar, and all else is at 0 K. Steam and hydrogen's other gaseous compounds are counted only as solids at 0 K, so in a crystal that hydrogen reduces easily the true formation energy is higher. With the Fermi level less than 1.94 eV above the valence-band top its energy is below zero, so it would form until it had pushed the Fermi level back.", "The remaining notes are on the crystal's structure and ground state.", "Only estimates put some other structures of this formula higher, so one may still be lower. They rest partly on a stored DFT result in VASP's r²SCAN+rVV10, shifted by a fit to the scale of our DFT code's r²SCAN, and partly on a structure that a learned potential relaxed, and DFT didn't."]}, "run_times": {"this_property": ["Our DFT code, r²SCAN single point (10 atoms, 108 k-points): 4 s on 4 vCPUs (AMD EPYC).", "Our DFT code, HSE06 single point (10 atoms, 108 k-points): 14 s on 16 vCPUs (Intel Xeon).", "Our DFT code, r²SCAN single point with band energies (10 atoms, 196 k-points, bands at 4 k-points): 5 s on 4 vCPUs (AMD EPYC).", "Our DFT code, r²SCAN DFPT Γ-point phonons, permittivity and Born charges with their ground state (10 atoms, 5×5×5 k-mesh, further k-points of its own for the field's response): 28 s on 16 vCPUs (AMD EPYC).", "pydefect, finite-size charge corrections, 13 runs: 2 s each on 4 vCPUs, summing to 26 s.", "Its runs, timed or not, include those on the perfect crystal, and any on an element, but not those behind its hull of competing phases."]}}